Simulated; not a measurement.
{"formula": "BaSnO3", "space_group": "Pnma", "property": "effective masses", "method": {"name": "r²SCAN without spin–orbit coupling or phonons, as the bare bands' conductivity masses, averaged over each edge's carriers at 300 K", "program": "The DFT code and BoltzTraP2 26.3.1", "known_error": "We have no test on bands as narrow as its holes', whose masses depend strongly on the functional, and whose real carriers often hop as small polarons, while in our tests the electrons' masses of 12 semiconductors were 8% off HSE06's."}, "notes": ["A carrier's mass is the harmonic mean over directions.", "The distance to the next band is the least at one k-point, among the states within 0.1 eV of the edge.", "Coordinates of k are in the reciprocal axes of the conventional cell.", "The remaining notes are on the crystal's structure and ground state.", "The gap in r²SCAN is typically 20 to 30% too narrow, by our tests."], "structure": {"cell": {"a": 13.733, "b": 4.203, "c": 6.334}, "sites": [["Ba", "4c", 0.1388, 0.25, 0.0874], ["Sn", "4c", 0.4144, 0.25, 0.0698], ["O", "4c", 0.057, 0.25, 0.5278], ["O", "4c", 0.3081, 0.25, 0.869], ["O", "4c", 0.4193, 0.25, 0.3737]], "relaxed_in": "r²SCAN", "starting_structure": "a calculated one from the Alexandria database"}, "values": {"electron_mass_mₑ": 0.45, "electron_masses_by_direction_mₑ": {"along b": 0.43, "along a": 0.43, "along c": 0.48}, "electron_density_of_states_mass_mₑ": 0.44, "effective_density_of_conduction_states_at_300_K_per_cm3": 7.2e+18, "conduction_bottom_at": "Γ", "distance_to_the_next_conduction_band_eV": 0.75, "hole_mass_mₑ": 3.8, "hole_masses_by_direction_mₑ": {"along b": 2.2, "along c": 3.5, "along a": 24}, "hole_density_of_states_mass_mₑ": 9.2, "effective_density_of_valence_states_at_300_K_per_cm3": 7.1e+20, "valence_top_at": "near k = (0, 0.48, 0)", "distance_to_the_next_valence_band_eV": 0.0}, "measured": ["Measured on BaSnO3 (cubic perovskite, Pm-3m): electron mass 0.19 m_e (film, 1.6e+19 carriers per cm³, n-type, at or below this carrier density).", "Measured on BaSnO3 (phase not stated): electron mass 0.19 m_e (film, La-doped, extrapolated to conduction band minimum, IR spectroscopy and ellipsometry).", "Measured on BaSnO3 (cubic perovskite, Pm-3m): electron mass 0.19 m_e (doped, film, 300 K, FTIR free carrier absorption with Hall carrier concentration).", "Measured on BaSnO3 (Pm-3m): electron mass 0.4 m_e (film, 298 K, from thermopower versus carrier density, La-doped, thermopower modulation).", "Measured on BaSnO3 (cubic perovskite, Pm-3m): electron mass 0.36 m_e (film, 7.6e+20 carriers per cm³, heavily n-type doped, nonparabolic band).", "Measured on BaSnO3 (Pm-3m): electron mass 0.35 m_e (film, 9e+19 carriers per cm³, La-doped, heteroepitaxial on SrTiO3, IR spectroscopy).", "Measured on BaSnO3 (cubic perovskite, Pm-3m): electron mass 0.19 m_e (film, 1.6e+19 carriers per cm³, at or below this carrier density).", "Measured on BaSnO3 (cubic perovskite, Pm-3m): electron mass 0.19 m_e (film, 1.6e+19 carriers per cm³, n-type doped)."], "ground_state": {"method": "r²SCAN", "program": "dft", "energy_above_hull_meV_per_atom": 174, "magnetic_order": "none"}, "notes_on_the_results": {"notes": ["The remaining notes are on the crystal's structure and ground state.", "The crystal lies 174 meV per atom above another structure of this formula, a measured one (COD 1538370) in space group Pm-3m."]}, "run_times": {"this_property": ["r²SCAN single point with band energies, 6 runs (20 atoms, 24 k-points): from 10 s (bands at 50 k-points) to 33 s (bands at 320 k-points) on 16 vCPUs (AMD EPYC), summing to 2.3 min.", "r²SCAN single point with band energies (20 atoms, 24 k-points, bands at 1 k-point): 34 s on 4 vCPUs (Intel Xeon).", "BoltzTraP2, band interpolation and Boltzmann transport (20 atoms, 14 bands, 494 irreducible k-points): 12 s on 4 vCPUs (AMD EPYC).", "Together these used 39 vCPU-minutes."]}}